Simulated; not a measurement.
{"formula": "Na3Sc3CrTe8", "space_group": "R-3m", "property": "magnetic ground state among collinear orders", "method": {"name": "r²SCAN+rVV10", "program": "dft", "known_error": "On metals of V to Ni other than oxides and halides in our tests, it told rightly whether a magnet has a net moment or is an antiferromagnet in 82 of 96, made strong magnets' net moments 14% too large on average, and gave moments to 13 of 22 that have no magnetic order. Its competing phases and elements may have used any of our builds. Put on one zero, their energies agreed within 0.13 meV per atom in nine of ten, but about one magnetic run in fifty ended in another state."}, "notes": ["The moments are spins alone, and a site's is that within a sphere whose radius is about 0.4 of its atom's shortest bond.", "A label such as Te2 counts that element's sites, in the structure's order.", "The values with spin–orbit coupling rest on a further run, with no atom moved and the spins started along c. All the others leave it out.", "The polarisation is averaged over about 0.1 eV.", "Moments that are too large can reverse the polarisation's sign, as they do in iron.", "In our tests, without rVV10, r²SCAN made most magnetic metals' net moments too large, a few by over half. A weak moment can be several times too large, and even a large one may not be real."], "caution": "Some of these results are doubtful; see the notes after them.", "values": {"magnetic_order": "ferromagnetic", "kind_of_order_is_decided_in_this_method": true, "net_moment_μB_per_formula_unit": 2.57, "magnetisation_T": 0.068, "site_moments_μB": {"Cr": 3.16, "Te2": -0.08}, "spin_polarisation_at_fermi_level_percent": 16, "with_spin_orbit": {"sizes_of_spin_moments_μB": {"Cr": 3.16}, "net_spin_moment_μB_per_formula_unit": 2.83}, "without_it_on_the_same_k_points": {"sizes_of_spin_moments_μB": {"Cr": 3.16}, "net_spin_moment_μB_per_formula_unit": 2.64}, "list_of_orders": [{"order": "spins opposed in 2/3 of the Cr–Cr pairs at 8.14 Å and 1/3 at 8.97 Å", "energy_meV_per_magnetic_atom": -3.3}, {"order": "spins opposed in none of the Cr–Cr pairs at 8.14 Å and all at 8.97 Å", "energy_meV_per_magnetic_atom": -0.7}, {"order": "parallel spins", "energy_meV_per_magnetic_atom": 0}, {"order": "spins opposed in 2/3 of the Cr–Cr pairs at 8.14 Å and 2/3 at 8.97 Å", "energy_meV_per_magnetic_atom": 5.4}]}, "structure": {"cell": {"a": 8.145, "c": 22.911}, "sites": [["Na", "9d", 0.5, 0, 0.5], ["Sc", "9e", 0.5, 0, 0], ["Cr", "3a", 0, 0, 0], ["Te", "6c", 0, 0, 0.2588], ["Te", "18h", 0.1607, 0.8393, 0.072]], "relaxed_in": "r²SCAN+rVV10", "starting_structure": "a calculated one from the Alexandria database"}, "ground_state": {"method": "r²SCAN+rVV10", "program": "dft", "energy_above_hull_meV_per_atom": 44}, "notes_on_the_results": {"notes": ["By their coarse meshes of k-points, the list's energies can be several meV off.", "This is the lowest state found from six collinear starts. The list's distances and energies, per Cr, are from rougher runs with fewer k-points, on the structure relaxed from parallel spins. With the full k-points, and relaxed only where that promised a gain, the best other state lies 5.9 meV per Cr higher.", "The ground state's Fermi level lies about 0.6 eV below a gap of about 0.4 eV, with 1 hole between them for every 15 atoms."]}}